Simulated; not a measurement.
{"formula": "C14H14AgN5O3", "space_group": "P2/c", "property": "relaxed structure and formation energy", "method": {"name": "r²SCAN+rVV10", "program": "dft", "known_error": "On molecular and organic crystals with hydrogen in our tests, none with a Hubbard U, it put 14 formation energies 0.1 eV per atom below their measured enthalpies, and made volumes 5% too small, on average. Its competing phases and elements may have used any of our builds. Put on one zero, their energies agreed within 0.13 meV per atom in nine of ten, but about one magnetic run in fifty ended in another state."}, "notes": ["The hull is built from a list of measured and predicted phases of these elements, in the same method. Most of those were relaxed by a learned potential and then loosely by DFT, which in a few left the potential's cell as it was.", "In our tests the cohesive energies of 22 transition metals missed by 0.4 eV per atom on average, and a compound carries its elements' errors in proportion.", "The formation energy leaves out zero-point energy, which matters with so much hydrogen.", "An organic compound can lie far above the hull and still keep, since its bonds change only over high barriers.", "The groups are judged by their atoms' distances, and leave out bonds to metals.", "A label such as C1 counts that element's sites, in the structure's order.", "The formation energy is relative to fcc Ag, graphite, O₂ molecules, N₂ molecules and H₂ molecules.", "Our list of phases has no other structure of this formula, so none was compared.", "r²SCAN+rVV10 puts Cu's and Ag's filled d levels too high, so such a compound's gap is typically 0.6 to 1.1 eV too narrow, and can close."], "caution": "Some of these results are doubtful; see the notes after them.", "values": {"formation_energy_eV_per_atom": -0.031, "energy_above_hull_meV_per_atom": 362, "cohesive_energy_eV_per_atom": 4.8, "band_gap_eV": 1.81, "gap_is_direct": false, "least_direct_gap_eV": 1.97, "density_g_per_cm3": 1.87, "volume_Å3_per_atom": 9.82, "magnetic_order": "none", "covalent_groups_of_non_metals_per_formula_unit": {"C14H14N4": 1, "NO3": 1}, "dimensions_of_bonding": 2, "is_polar": false, "nearest_neighbours_Å": {"C–H": 1.08, "O–N": 1.24, "C–N": 1.3, "C–C": 1.38, "Ag–N": 2.16}, "neighbours": {"Ag": "2 N at 2.16 Å (168° apart) and 2 O at 2.63 Å [AgN₂O₂, with angles of 91, 96, 110 and 168°]", "C1 and C5": "1 H at 1.08 Å and 2 C at 1.38 to 1.40 Å (C–C–C 119°)", "C2": "3 C (2 at 1.40 and 1 at 1.47 Å)", "C3 and C4": "1 H at 1.08 Å, 1 N at 1.33 to 1.34 Å and 1 C at 1.38 to 1.40 Å (N–C–C 122 to 123°)", "C6": "3 H (2 at 1.09 and 1 at 1.10 Å) and 1 C at 1.49 Å", "C7": "1 N at 1.30 Å and 2 C at 1.47 and 1.49 Å", "O1": "1 N at 1.24 Å", "O2": "1 N at 1.26 Å and 1 Ag at 2.63 Å (N–O–Ag 110°)", "N1": "3 O (1 at 1.24 and 2 at 1.26 Å)", "N2": "2 C at 1.33 and 1.34 Å (119° apart) and 1 Ag at 2.16 Å", "N3": "1 C at 1.30 Å and 1 N at 1.36 Å (C–N–N 115°)", "H1, H2, H3, H4, H5, H6 and H7": "1 C at 1.08 to 1.10 Å"}, "lowest_mixture_of_other_formulas": [{"formula": "NH4CH2O2N", "space_group": "Ibam", "share_of_atoms": 0.446, "formation_energy_eV_per_atom": -0.731, "structure_is_from": "the Materials Project"}, {"formula": "C", "share_of_atoms": 0.331}, {"formula": "NH3", "space_group": "P2_13", "share_of_atoms": 0.162, "formation_energy_eV_per_atom": -0.365, "structure_is_from": "the Materials Project"}, {"formula": "C3H6N6", "space_group": "P2_1/c", "share_of_atoms": 0.034, "formation_energy_eV_per_atom": -0.23}, {"formula": "Ag", "share_of_atoms": 0.027}], "energy_above_that_mixture_meV_per_atom": 362}, "structure": {"cell": {"a": 6.353, "b": 7.897, "c": 14.896, "beta": 103.48}, "sites": [["Ag", "2e", 0, 0.1823, 0.25], ["C", "4g", 0.078, 0.2303, 0.5859], ["C", "4g", 0.0982, 0.3022, 0.9762], ["C", "4g", 0.1041, 0.2878, 0.0703], ["C", "4g", 0.2207, 0.1444, 0.458], ["C", "4g", 0.2394, 0.1516, 0.5523], ["C", "4g", 0.2692, 0.4055, 0.8466], ["C", "4g", 0.2732, 0.393, 0.9469], ["O", "2f", 0.5, 0.231, 0.25], ["O", "4g", 0.3482, 0.008, 0.7716], ["N", "2f", 0.5, 0.0734, 0.25], ["N", "4g", 0.05, 0.2108, 0.3975], ["N", "4g", 0.4194, 0.4574, 0.0137], ["H", "4g", 0.0918, 0.2351, 0.6597], ["H", "4g", 0.1157, 0.4612, 0.8098], ["H", "4g", 0.2395, 0.3393, 0.1209], ["H", "4g", 0.2814, 0.2794, 0.8177], ["H", "4g", 0.3422, 0.0856, 0.4279], ["H", "4g", 0.3799, 0.0989, 0.5996], ["H", "4g", 0.4006, 0.4847, 0.8356]], "relaxed_in": "r²SCAN+rVV10", "before_relaxation": {"source": "a measured one from the Crystallography Open Database", "space_group": "P2/c", "cell": {"a": 6.248, "b": 8.416, "c": 15.063, "beta": 101.78}, "sites": [["Ag", "2e", 0, 0.1632, 0.25], ["C", "4g", 0.0749, 0.2374, 0.5808], ["C", "4g", 0.1019, 0.3026, 0.9788], ["C", "4g", 0.1112, 0.2785, 0.071], ["C", "4g", 0.2121, 0.1407, 0.4553], ["C", "4g", 0.2329, 0.1565, 0.5469], ["C", "4g", 0.2731, 0.4164, 0.8502], ["C", "4g", 0.276, 0.3966, 0.9494], ["O", "2f", 0.5, 0.1857, 0.25], ["O", "4g", 0.3436, 0.0346, 0.7693], ["N", "2f", 0.5, 0.0396, 0.25], ["N", "4g", 0.0405, 0.1999, 0.396], ["N", "4g", 0.419, 0.4562, 0.0145], ["H", "4g", 0.0869, 0.248, 0.643], ["H", "4g", 0.1339, 0.458, 0.8204], ["H", "4g", 0.2302, 0.3196, 0.1118], ["H", "4g", 0.2967, 0.3152, 0.8244], ["H", "4g", 0.3205, 0.0871, 0.4332], ["H", "4g", 0.3528, 0.113, 0.5862], ["H", "4g", 0.3868, 0.4886, 0.8425]]}}, "measured": ["Measured at an unlisted temperature: a = 6.248 Å, b = 8.416 Å, c = 15.063 Å and β = 101.78° (Gao et al., Crystal Growth & Design, 2005; COD 4504942). The relaxed volume is 6.3% smaller. In the measured cell, the relaxed fractional coordinates put the farthest atom 0.38 Å from its measured place."], "notes_on_the_results": {"notes": ["DFT reaches this structure both by itself and after a learned potential has taken the relaxation's first steps. No distortion of lower symmetry was looked for, except any that an order of spins or orbitals brings, so the crystal may be unstable against one.", "In a separate calculation of its elastic constants at 0 K, a strain lowered the structure's energy, so it came out mechanically unstable. These values are for it undistorted.", "Its volume ends 6% smaller and its cell's b ends 6% shorter than in the measured structure from which it began. The calculation leaves out thermal and zero-point expansion.", "The strongest bonds, judged by their lengths, form layers, and the shortest contact between those is O–H at 2.32 Å. Between atoms other than H it is C–O at 3.37 Å.", "No moments survive from a start with parallel spins.", "The band gap is indirect, from the zone-boundary point k = (0.5, 0.5, 0) to the zone-boundary point k = (0, 0.5, 0). The least direct gap lies at the zone-boundary point k = (0, 0.5, 0). Here k is in the reciprocal axes of the conventional cell."]}, "run_times": {"relaxation_and_ground_state": ["The learned potential PET-MAD, first guess at the structure, which DFT may not use (74 atoms): 31 s on 4 vCPUs (AMD EPYC).", "r²SCAN+rVV10 single point, 2 runs (74 atoms, 16 k-points, spin-polarised): 19 to 20 s each on 16 vCPUs (AMD EPYC).", "r²SCAN+rVV10 relaxation, 4 runs (74 atoms): from 22 s (12 k-points, 6 steps) to 56 s (16 k-points, 17 steps) on 16 vCPUs (AMD EPYC), summing to 2.3 min.", "r²SCAN+rVV10 single point with band energies, 2 runs (74 atoms, 16 k-points): 25 s (bands at 43 k-points) and 37 s (bands at 61 k-points) on 16 vCPUs (AMD EPYC).", "Together these used 65 vCPU-minutes."]}}